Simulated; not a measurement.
{"formula": "KLaP2S6", "space_group": "P2_1/c", "property": "lattice thermal conductivity", "of": {"temperature_K": 300}, "method": {"name": "the phonons' Boltzmann equation with three-phonon, four-phonon and isotope scattering, and wave-like tunnelling between branches, on forces from r²SCAN", "program": "The DFT code, phono3py 4.13 and FourPhonon 1.3, with our own scripts for the force constants", "known_error": "In our test of r²SCAN near 300 K on 44 crystals that are bonded in three dimensions, it lay typically 13% above single crystals' measured values and 50% above polycrystals', and one in ten was off by a factor of 2."}, "notes": ["The conductivity is a mean over directions, for the perfect lattice as it is at 0 K, whether or not that survives to this temperature.", "The force constants were fitted to the forces in 70 randomly displaced supercells, with Born charges found by perturbation theory with r²SCAN.", "The strongest bonds set the cubic forces' share, which says little of a loosely held atom.", "The carriers' medians are weighted by the heat that each mode carries, and that of the free path needn't be the product of the other two. These medians follow whichever modes still carry the heat, so more scattering can raise them.", "The carriers' speed along a direction is only its part that way, and the figures that name no direction are of the mean.", "Branches are counted from the lowest at each wavevector.", "The phonons' mesh has 105 wavevectors, and a listed mode's share of the heat is that of all its equivalent wavevectors together. The modes nearest Γ also stand for the longer waves that the mesh misses, so their shares, and those of the lowest frequencies, depend on the mesh.", "Tunnelling between branches is in the conductivity, and is left out of the shares of the heat and of the medians.", "Wavevectors q are in the reciprocal axes of the conventional cell.", "The remaining notes are on the crystal's structure and ground state.", "The gap in r²SCAN is typically 20 to 30% too narrow, by our tests."], "structure": {"cell": {"a": 12.103, "b": 7.608, "c": 11.451, "beta": 109.74}, "sites": [["K", "4e", 0.1293, 0.0949, 0.3736], ["La", "4e", 0.3505, 0.607, 0.5965], ["P", "4e", 0.2097, 0.6179, 0.2658], ["P", "4e", 0.3286, 0.1, 0.754], ["S", "4e", 0.1145, 0.5239, 0.3645], ["S", "4e", 0.1297, 0.7011, 0.0904], ["S", "4e", 0.2255, 0.2147, 0.1443], ["S", "4e", 0.323, 0.6932, 0.8604], ["S", "4e", 0.4099, 0.1833, 0.931], ["S", "4e", 0.4452, 0.5171, 0.1846]], "relaxed_in": "r²SCAN", "starting_structure": "a measured one from the Crystallography Open Database"}, "values": {"conductivity_W_per_m_K": 1.1, "conductivity_by_axis_W_per_m_K": {"a": 0.52, "b": 1.4, "c": 1.6}, "principal_conductivities_W_per_m_K": [0.41, 1.4, 1.6], "isotopically_pure_conductivity_W_per_m_K": 1.1, "conductivity_in_100_nm_grains_W_per_m_K": 0.86, "conductivity_by_axis_within_one_100_nm_grain_W_per_m_K": {"a": 0.44, "b": 1.0, "c": 1.2}, "frequency_below_which_heat_is_carried_in_100_nm_grains_cm-1": {"50%": 37, "90%": 74}, "percent_of_heat_by_the_lowest_three_branches_in_100_nm_grains": 73, "lattice_thermal_diffusivity_mm2_per_s": 0.77, "isochoric_heat_capacity_MJ_per_m3_K": 1.44, "heat_carriers": {"median_free_path_nm": 22, "median_speed_km_per_s": 2.1, "median_lifetime_ps": 9.3, "percent_of_heat_capacity_that_carries_half_the_heat": 0.68}, "heat_carriers_along_the_best_direction": {"median_speed_km_per_s": 2.0, "median_lifetime_ps": 8.2, "percent_of_heat_capacity_that_carries_half_the_heat": 0.44}, "heat_carriers_along_the_worst_direction": {"median_speed_km_per_s": 0.86, "median_lifetime_ps": 10, "percent_of_heat_capacity_that_carries_half_the_heat": 0.26}, "frequency_below_which_heat_is_carried_cm-1": {"50%": 32, "90%": 63}, "percent_of_heat_by_frequency_cm-1": {"0 to 20": 19, "20 to 30": 25, "30 to 40": 24, "40 to 50": 13, "50 to 60": 8, "60 to 70": 3, "70 to 80": 2, "80 to 90": 1, "90 to 100": 1, "over 100": 4}, "percent_of_heat_by_branch": {"1": 27, "2": 26, "3": 26, "4": 4, "5": 4, "6": 2, "7 to 120": 11}, "modes_that_carry_the_most_heat": [{"branch": 3, "at": "q = (0, 1/7, 0)", "equivalent_wavevectors": 2, "frequency_cm-1": 23, "speed_km_per_s": 3.6, "lifetime_ps": 32, "percent_of_heat": 5.2}, {"branch": 1, "at": "q = (0, 1/7, 0)", "equivalent_wavevectors": 2, "frequency_cm-1": 12, "speed_km_per_s": 2.1, "lifetime_ps": 73, "percent_of_heat": 4.0}, {"branch": 3, "at": "q = (0, 1/7, 1/5)", "equivalent_wavevectors": 4, "frequency_cm-1": 38, "speed_km_per_s": 4.0, "lifetime_ps": 10, "percent_of_heat": 3.8}, {"branch": 3, "at": "q = (0, 0, 1/5)", "equivalent_wavevectors": 2, "frequency_cm-1": 27, "speed_km_per_s": 4.2, "lifetime_ps": 15, "percent_of_heat": 3.3}, {"branch": 2, "at": "q = (0, 0, 1/5)", "equivalent_wavevectors": 2, "frequency_cm-1": 17, "speed_km_per_s": 2.7, "lifetime_ps": 34, "percent_of_heat": 3.2}, {"branch": 2, "at": "q = (0, 1/7, 0)", "equivalent_wavevectors": 2, "frequency_cm-1": 18, "speed_km_per_s": 2.8, "lifetime_ps": 30, "percent_of_heat": 3.0}, {"branch": 1, "at": "q = (0, 1/7, 1/5)", "equivalent_wavevectors": 4, "frequency_cm-1": 18, "speed_km_per_s": 2.1, "lifetime_ps": 29, "percent_of_heat": 2.9}, {"branch": 2, "at": "q = (0, 1/7, 1/5)", "equivalent_wavevectors": 4, "frequency_cm-1": 20, "speed_km_per_s": 2.4, "lifetime_ps": 19, "percent_of_heat": 2.5}], "heat_capacity_weighted_anharmonic_linewidth_percent_of_frequency": 2.5, "cubic_forces_at_classical_thermal_displacements_percent_of_harmonic": 17, "four_phonon_percent_of_heat_carrying_phonons_scattering": 7, "tunnelling_percent_of_conductivity": 15}, "ground_state": {"method": "r²SCAN", "program": "dft", "energy_above_hull_meV_per_atom": 0, "magnetic_order": "none"}, "notes_on_the_results": {"notes": ["The direction of the lowest principal value lies 2° from the normal to b and c.", "The conductivity would be 7% higher without four-phonon scattering, and unchanged in the relaxation-time approximation.", "Our own correction for the longest sound waves, which phono3py's mesh samples poorly, gives 15% of the conductivity.", "The grains' walls are taken to scatter every phonon. The conductivity in grains includes 0.17 W/(m K) of tunnelling, which was calculated again with the walls' scattering added to the modes' widths. The values by axis within one grain include tunnelling.", "Tunnelling isn't calculated again for the mean values without four-phonon scattering and with one isotope of each element, but is held at 0.17 W/(m K).", "By the fitted force constants, the lowest optical mode at Γ is 48 cm⁻¹, moving the atoms mostly along b, with 41% of its kinetic energy on S, 33% on La, 14% on K and 13% on P; and the lowest mode of the waves that double the cell, at q = (1/2, 0, 0), is 17 cm⁻¹, moving the atoms mostly along b, with 44% of its kinetic energy on S, 34% on La and 15% on P. Under 40 cm⁻¹ the fit can be off by tens of cm⁻¹, and can hide a weak instability. A mode can be low because its atoms are heavy, so these shares needn't show which atom is held most loosely.", "A separate calculation of its harmonic spectrum, by frozen waves, found no imaginary mode at its own wavevectors."]}, "run_times": {"this_property": ["Drawing of randomly displaced supercells: 4 s on 4 vCPUs (AMD EPYC).", "r²SCAN single point, 74 runs: from 12 s (120 atoms, 3 k-points) to 4.9 min (200 atoms, 2×2×2 k-mesh) on 16 vCPUs, summing to 73 min.", "r²SCAN DFPT permittivity and Born charges with their ground state (40 atoms, 12 k-points, further k-points of its own for the field's response): 85 s on 16 vCPUs (Intel Xeon).", "phono3py and FourPhonon, phonon Boltzmann transport with three-phonon scattering and randomly sampled four-phonon processes, after a fit of force constants to given forces (40 atoms, 105 three-phonon q-points): 15 min on 16 vCPUs (AMD EPYC).", "Together these used 24 vCPU-hours."]}}